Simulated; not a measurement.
{"formula": "LiPb2PdO6", "space_group": "P2_1/c", "property": "relaxed structure and formation energy", "method": {"name": "r²SCAN", "program": "dft", "known_error": "On oxides and halides in our tests, it missed measured formation enthalpies by 0.07 eV per atom and volumes by 1% on average. Its competing phases and elements may have used any of our builds. Put on one zero, their energies agreed within 0.13 meV per atom in nine of ten, but about one magnetic run in fifty ended in another state."}, "notes": ["A learned potential took the relaxation's first steps, and DFT finished it. No distortion of lower symmetry was looked for, except any that an order of spins or orbitals brings, so the crystal may be unstable against one.", "The values with spin–orbit coupling rest on a further run, with no atom moved. All the others leave it out. In our tests on four compounds of Pb, formation energies lay 0.12 eV per atom below measured enthalpies on average without the coupling, and 0.03 below with it.", "The hull is built from a list of measured and predicted phases of these elements, in the same method. Most of those were relaxed by a learned potential and then loosely by DFT, which in a few left the potential's cell as it was.", "In our tests the cohesive energies of 22 transition metals missed by 0.4 eV per atom on average, and a compound carries its elements' errors in proportion.", "Without spin–orbit coupling, which lowers free atoms of Tl, Pb, Bi and Po, the cohesive energy is too high.", "The states at the Fermi level are averaged over about 0.1 eV.", "A label such as O1 counts that element's sites, in the structure's order.", "The formation energy is relative to bcc Li, fcc Pb, fcc Pd (ferromagnetic in r²SCAN, unlike the real metal; the moments lower that metal by about 10 meV per Pd atom) and O₂ molecules.", "Our list of phases has no other structure of this formula, so none was compared."], "values": {"formation_energy_eV_per_atom": -1.042, "energy_above_hull_meV_per_atom": 37, "cohesive_energy_eV_per_atom": 3.88, "band_gap_eV": 0.0, "states_at_fermi_level_per_eV_per_atom": 0.29, "unenhanced_sommerfeld_coefficient_mJ_per_K2_per_mol_of_atoms": 0.67, "density_g_per_cm3": 8.73, "volume_Å3_per_atom": 11.86, "magnetic_order": "none", "formation_energy_with_spin_orbit_eV_per_atom": -0.99, "band_gap_with_spin_orbit_eV": 0.0, "states_at_fermi_level_with_spin_orbit_per_eV_per_atom": 0.28, "dimensions_of_bonding": 3, "is_polar": false, "nearest_neighbours_Å": {"Pd–O": 1.98, "Li–O": 2.06, "Pb–O": 2.23}, "neighbours": {"Li": "6 O (2 at 2.06, 2 at 2.12 and 2 at 2.32 Å) [LiO₆ octahedron, uneven bonds, angles 84 to 96°]", "Pb": "7 O (6 at 2.23 to 2.49 and 1 at 2.81 Å) [1 more O at 3.11 Å]", "Pd": "6 O (2 at 1.98 and 4 at 2.00 Å) [PdO₆ octahedron, angles 86 to 94°]", "O1": "1 Pd at 1.98 Å, 1 Li at 2.06 Å and 3 Pb (1 at 2.26, 1 at 2.49 and 1 at 2.81 Å)", "O2": "1 Pd at 2.00 Å, 1 Li at 2.12 Å and 2 Pb at 2.24 and 2.37 Å", "O3": "1 Pd at 2.00 Å, 2 Pb at 2.23 and 2.27 Å and 1 Li at 2.32 Å"}, "shortest_distances_of_other_pairs_Å": {"Li–Pb": 3.12, "Pb–Pd": 3.21, "Pb–Pb": 3.64, "Li–Pd": 3.85}, "lowest_mixture_of_other_formulas": [{"formula": "PbO2", "space_group": "P4_2/mnm", "share_of_atoms": 0.575, "formation_energy_eV_per_atom": -0.964, "structure_is_from": "the Materials Project"}, {"formula": "Li2PdO3", "space_group": "C2/m", "share_of_atoms": 0.3, "formation_energy_eV_per_atom": -1.443, "structure_is_from": "the Materials Project"}, {"formula": "PbPd6O8", "space_group": "Fm-3m", "share_of_atoms": 0.125, "formation_energy_eV_per_atom": -0.736, "structure_is_by_analogy": true}], "energy_above_that_mixture_meV_per_atom": 37}, "structure": {"cell": {"a": 5.353, "b": 5.536, "c": 9.498, "beta": 122.56}, "sites": [["Li", "2a", 0, 0, 0], ["Pb", "4e", 0.2124, 0.0575, 0.7414], ["Pd", "2d", 0.5, 0, 0.5], ["O", "4e", 0.1478, 0.1988, 0.4396], ["O", "4e", 0.2294, 0.7149, 0.4209], ["O", "4e", 0.4021, 0.0664, 0.2688]], "relaxed_in": "r²SCAN", "before_relaxation": {"source": "a calculated one from the Alexandria database", "space_group": "P2_1/c", "cell": {"a": 5.424, "b": 5.596, "c": 9.753, "beta": 122.17}, "sites": [["Li", "2a", 0, 0, 0], ["Pb", "4e", 0.2097, 0.0554, 0.7418], ["Pd", "2d", 0.5, 0, 0.5], ["O", "4e", 0.1487, 0.2041, 0.4358], ["O", "4e", 0.2225, 0.718, 0.418], ["O", "4e", 0.4099, 0.0697, 0.2728]]}}, "notes_on_the_results": {"notes": ["Through its 6 O, Li shares faces with 2 Pb, edges with 2 Pb, and corners with 4 Pb and 6 Pd. Through its 7 O, Pb shares a face with 1 Li, edges with 1 Li, 3 Pb and 3 Pd, and corners with 2 Li, 4 Pb and 1 Pd. Through its 6 O, Pd shares edges with 6 Pb, and corners with 6 Li and 2 Pb.", "No lower state came from starting with parallel spins.", "Its electrons could fill whole bands, but these overlap the next by at least 1.06 eV."]}, "run_times": {"relaxation_and_ground_state": ["The learned potential PET-MAD, first guess at the structure, which DFT may not use (20 atoms): 11 s on 4 vCPUs (Intel Xeon).", "r²SCAN single point, 2 runs (20 atoms): 24 s (90 k-points, light settings) and 27 s (36 k-points, spin-polarised) on 4 vCPUs (Intel Xeon).", "r²SCAN single point, 3 runs (20 atoms): from 14 s (90 k-points, spin-polarised, light settings) to 18 s (360 k-points) on 16 vCPUs (Intel Xeon), summing to 48 s.", "r²SCAN relaxation (20 atoms, 168 k-points, 6 steps): 19 s on 16 vCPUs (Intel Xeon).", "r²SCAN single point with band energies (20 atoms, 200 k-points, bands at 272 k-points): 30 s on 16 vCPUs (Intel Xeon).", "r²SCAN single point with density of states (20 atoms, 90 k-points, 720-point k-mesh for the density of states): 14 s on 16 vCPUs (AMD EPYC).", "r²SCAN+SOC single point with density of states (20 atoms, 90 k-points, 720-point k-mesh for the density of states): 73 s on 16 vCPUs (Intel Xeon).", "Together these used 53 vCPU-minutes."]}}